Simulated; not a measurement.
{"formula": "Li3PuSe3", "space_group": "R-3", "property": "altermagnetism and spin splitting", "method": {"name": "r²SCAN", "program": "dft", "known_error": "Its classing of a given order agreed with a second analysis for all 137 antiferromagnets in our tests, so it is as sure as the calculated order and structure."}, "notes": ["These values belong to the calculated collinear order, which may well not be the real one, and another order would have others.", "The values leave out spin–orbit coupling.", "The remaining notes are on the crystal's structure and ground state.", "A partly filled 5f shell has several states in r²SCAN, and a calculation can end in one that is up to 0.1 eV per atom above the lowest, with another gap and another ranking of the magnetic orders.", "The moments on plutonium are the spins alone, without the orbital moment, which opposes the spin and is usually as large or larger. The real moments on plutonium, and their order, may be quite different, or they may vanish. With five 5f electrons plutonium's real moment is about 1 μB at most, and with six it is zero, so a larger spin here doesn't mean a larger real moment.", "r²SCAN puts the filled 5f levels of plutonium too high and the empty ones too low, so the real gap may be much wider than r²SCAN's.", "With spin–orbit coupling a gap in r²SCAN is usually too narrow, so it needn't be nearer the real one than the gap without.", "r²SCAN can choose the wrong magnetic order, or give one to a crystal that really has none."], "caution": "The crystal's structure or ground state is in some doubt; see the notes after the results.", "values": {"is_altermagnet": false, "largest_spin_moment_within_a_sphere_μB": 4.82}, "structure": {"cell": {"a": 7.39, "c": 20.487}, "sites": [["Li", "18f", 0.0086, 0.309, 0.1219], ["Pu", "6c", 0, 0, 0.3338], ["Se", "18f", 0.0037, 0.3609, 0.9157]], "relaxed_in": "r²SCAN", "starting_structure": "a calculated one from the Alexandria database"}, "ground_state": {"method": "r²SCAN", "program": "dft", "energy_above_hull_meV_per_atom": 16, "magnetic_order": "antiferromagnetic"}, "notes_on_the_results": {"notes": ["In the calculated order, spins are opposed in 2/3 of the Pu–Pu pairs at 4.27 Å. The real crystal's pattern can be another.", "It isn't an altermagnet, since a translation takes one spin's atoms to the other's, which makes the two spins' bands the same at every k-point. None of the orders that were searched is one.", "The remaining notes are on the crystal's structure and ground state.", "In its magnetic order, a distortion strains the crystal by up to 0.4%, which is averaged out in the structure that is given.", "The ground state's band edges weren't searched for again with spin–orbit coupling, so its gap with that may be too wide."]}}